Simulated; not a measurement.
{"formula": "NaCdAs", "space_group": "Pnma", "property": "point defect", "of": {"defect": "As vacancy"}, "method": {"name": "HSE06 supercell at one k-point, with the atoms held where r²SCAN left them after a search in PBEsol, and corrected for its size", "program": "VASP 6.6.1, with our DFT code for the band gap and the permittivities, and pydefect 0.10.1 for the correction", "known_error": "Seven anion vacancies' levels were 0.5 eV from measured ones on average; those tests had no host whose gap r²SCAN closes."}, "notes": ["Charges from +3 to −3 were calculated, in a supercell of 48 atoms whose images lie 11.1 Å apart. There, at one mean-value k-point, away from Γ, VASP relaxed 18 defect structures with PBEsol, and then, with r²SCAN, the best at each charge that the defect held. A relaxation stops, often at its first step in the second functional, once it is predicted to gain under 4 meV more in the first or 8 meV in the second, and that gain is counted. One that runs out of steps may have up to 50 meV left. The size correction (after Kumagai and Oba) uses a static permittivity of 22, from our DFT code's perturbation theory with r²SCAN. That functional gives this crystal a direct gap of only 0.09 eV, so the permittivity is a rough one, from a coarse k-mesh that avoids the points of high symmetry.", "A shallow level's depth isn't the hybrid's own, since the model takes its mass and permittivity from the study in r²SCAN."], "caution": "Some of these results are doubtful; see the notes after them.", "structure": {"cell": {"a": 7.549, "b": 4.461, "c": 8.071}, "sites": [["Na", "4c", 0.018, 0.25, 0.1741], ["Cd", "4c", 0.1507, 0.25, 0.5749], ["As", "4c", 0.2782, 0.25, 0.8912]], "relaxed_in": "r²SCAN", "starting_structure": "a measured one from the Crystallography Open Database"}, "values": {"host_band_gap_eV": 0.23, "stable_charges": [1, 0], "transition_levels": [{"charges": "+1/0", "above_valence_band_eV": 0.23, "below_conduction_band_eV": 0.0, "kind": "shallow donor"}]}, "ground_state": {"method": "r²SCAN", "program": "our DFT code", "energy_above_hull_meV_per_atom": 0, "magnetic_order": "none"}, "notes_on_the_results": {"notes": ["VASP then ran HSE06 on four of the defect's structures and on the perfect cell, with the atoms held. Those are the states that were stable in r²SCAN or might become so, and the hybrid hasn't tested any other charge. The valence-band top is the perfect cell's highest level, moved by r²SCAN's step from its k-point to the true top, and the gap of 0.2 eV is HSE06's by our DFT code.", "As the Fermi level rises through the gap, the defect's charge goes from +1 to 0. (+1/0) is shallow: no deeper state of its electron was found, and a hydrogen-like model with a calculated band mass of 0.056 free-electron masses binds it by under 0.01 eV. No negative state was found to be stable in the gap.", "Counting from the valence-band top, the study from r²SCAN's energies, in the same gap, has (+1/0) shallow, under 0.01 eV from the conduction-band bottom by a hydrogen-like model.", "At a charge of +1, its 4 nearest Cd (at first 2.73 to 2.82 Å away) move by up to 0.3 Å outwards and 0.3 Å inwards, and its 5 nearest Na (at first 3.01 to 3.23 Å away) move about 0.1 Å outwards.", "With so narrow a gap in r²SCAN the bands are far from parabolic, so the band mass is rough, and so is a shallow level's depth.", "The remaining notes are on the crystal's structure and ground state.", "Learned potentials relaxed some other structures of this formula and put them higher, and DFT didn't calculate them, so one may still be lower.", "In r²SCAN, a gap as narrow as this crystal's is often half the real one, or less."]}, "run_times": {"this_property": ["Our DFT code, r²SCAN single point (12 atoms, 45 k-points): 13 s on 4 vCPUs (AMD EPYC).", "Our DFT code, HSE06 single point (12 atoms, 54 k-points): 41 s on 16 vCPUs (AMD EPYC).", "Our DFT code, HSE06 single point with band energies, 2 runs (12 atoms, 54 k-points, bands at 4 k-points): 80 to 98 s each on 16 vCPUs (AMD EPYC).", "Our DFT code, r²SCAN single point with band energies (12 atoms, 72 k-points, bands at 4 k-points): 19 s on 4 vCPUs (Intel Xeon).", "Our DFT code, r²SCAN DFPT permittivity and Born charges with their ground state (12 atoms, 45 k-points): 3.4 min on 16 vCPUs (AMD EPYC).", "Our DFT code, r²SCAN DFPT Γ-point phonons with their ground state (12 atoms, 45 k-points): 11 min on 16 vCPUs (AMD EPYC).", "pydefect, finite-size charge corrections, 25 runs: 1 to 4 s each on 4 vCPUs, summing to 54 s.", "Its runs, timed or not, include those on the perfect crystal, and the semilocal search for the defect's structures."]}}